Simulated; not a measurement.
{"material": "amorphous Be₀.₆Ta₀.₄O₁.₆ on 4H-SiC", "family": "amorphous insulators on GaN and silicon carbide", "design": {"channel": "4H-SiC", "host": "Be", "guest": "Ta", "share": 0.4, "nitrogen": 0}, "what": "one periodic stack of amorphous Be₀.₆Ta₀.₄O₁.₆ and 4H-SiC(0001), with two interfaces", "formula": "Be24Ta16C120H24O76Si120", "method": "Quenched from the melt with the learned potential PET-MAD, and partly relaxed in r²SCAN with the channel's inner planes held. The barriers use this stack's line-up, HSE06 edges for the channel, and dielectric-dependent PBE0 edges for the vibrating glass. The channel is two mirrored halves, whose backs are capped with hydrogen and face each other across a gap.", "check_against_measurements": {"summary": "Barriers for holes were compared with 18 photoemission values from three groups, mostly of simple oxides on GaN. A change of insulator within one group's values was 0.63 eV off, against 1.03 eV for predicting no change, but among the metal oxides alone it was hardly better than predicting no change. Barriers for electrons failed the same check (1.6 eV off, no better than no change), and oxynitrides, the interface's own dipole and the other properties are unchecked.", "properties": {"barrier for holes": {"bar": "missed, with an error in a change of 0.63 eV, where 0.5 was allowed and predicting no change gives 1.03", "least_change_taken_as_resolved": "0.65 eV"}}, "failed": {"barrier for electrons": "an error in a change of 1.63 eV, against a bar of 0.50 and 1.60 for predicting no change"}}, "known_limit": "Against 12 measured cases on GaN and SiC, ten of this method's conduction edges were within about 0.8 eV, as often high as low. MgO's was about 3 eV too low, and that of an oxide of Al and Ti 1.5 eV too high. So a change in the barrier for electrons between insulators was no better than predicting none.", "caveats": ["By our own rule, a cell is partly crystallised if its cations' strongest Bragg peak is over half a perfect crystal's. Glassy ones have 0.15 to 0.4 of it, and some lie between.", "The hybrid's gaps of these glasses can miss those of real films by about 2 eV either way. Silica's is 9.9 eV against a measured 8.9 (Afanas'ev and Stesmans, 2000), and MgO's barriers on GaN are 2.3 eV for holes and 0.1 for electrons, against a measured 1.2 and 2.8 (Supardan and colleagues, 2019)."], "quench_ps": 14.1, "partly_crystallised": false, "strongest_bragg_peak_of_the_cations": 0.171, "barriers_ev": {"electrons": 0.143, "holes": 2.943}, "r2scan_gap_at_one_k_point_ev": 1.992, "largest_force_left_ev_angstrom": 0.15, "structure_from_learned_potential": {"lattice_angstrom": [[9.228, 5.328, 0.0], [-9.228, 5.328, 0.0], [0.0, 0.0, 43.681]], "sites_fractional": [["Si", 0.0051, 0.5121, 0.6263], ["Si", 0.1732, 0.8357, 0.6264], ["Si", 0.0036, 0.9991, 0.6269], ["Si", 0.1639, 0.3265, 0.6276], ["Si", 0.3316, 0.6648, 0.6274], ["Si", 0.3348, 0.1665, 0.6254], ["Si", 0.4974, 0.506, 0.6297], ["Si", 0.6716, 0.8345, 0.6295], ["Si", 0.4987, 0.0049, 0.6303], ["Si", 0.6769, 0.3408, 0.6287], ["Si", 0.8317, 0.6678, 0.6258], ["Si", 0.8359, 0.1717, 0.6294], ["C", 0.1718, 0.6708, 0.6115], ["C", 0.3363, 0.0021, 0.6117], ["C", 0.168, 0.1657, 0.6117], ["C", 0.3298, 0.4973, 0.6134], ["C", 0.5023, 0.8359, 0.6158], ["C", 0.5049, 0.3387, 0.6156], ["C", 0.6654, 0.6678, 0.6128], ["C", 0.837, 0.0047, 0.6145], ["C", 0.6686, 0.169, 0.6149], ["C", 0.8358, 0.504, 0.6118], ["C", 0.0024, 0.8328, 0.613], ["C", 0.0013, 0.3379, 0.6144], ["Si", 0.1677, 0.6673, 0.5691], ["Si", 0.334, 0.0, 0.5694], ["Si", 0.1667, 0.1664, 0.5692], ["Si", 0.3326, 0.4993, 0.5701], ["Si", 0.5005, 0.834, 0.5711], ["Si", 0.5015, 0.335, 0.5707], ["Si", 0.6658, 0.6667, 0.57], ["Si", 0.8337, 0.0009, 0.5705], ["Si", 0.6667, 0.1667, 0.5707], ["Si", 0.8334, 0.5003, 0.5693], ["Si", 0.0005, 0.8333, 0.5697], ["Si", 0.0001, 0.3341, 0.5703], ["C", 0.1667, 0.5, 0.5554], ["C", 0.3333, 0.8333, 0.5554], ["C", 0.1667, 1.0, 0.5554], ["C", 0.3333, 0.3333, 0.5554], ["C", 0.5, 0.6667, 0.5554], ["C", 0.5, 0.1667, 0.5554], ["C", 0.6667, 0.5, 0.5554], ["C", 0.8333, 0.8333, 0.5554], ["C", 0.6667, 1.0, 0.5554], ["C", 0.8333, 0.3333, 0.5554], ["C", 0.0, 0.6667, 0.5554], ["C", 0.0, 0.1667, 0.5554], ["Si", 0.1667, 0.5, 0.5121], ["Si", 0.3333, 0.8333, 0.5121], ["Si", 0.1667, 1.0, 0.5121], ["Si", 0.3333, 0.3333, 0.5121], ["Si", 0.5, 0.6667, 0.5121], ["Si", 0.5, 0.1667, 0.5121], ["Si", 0.6667, 0.5, 0.5121], ["Si", 0.8333, 0.8333, 0.5121], ["Si", 0.6667, 1.0, 0.5121], ["Si", 0.8333, 0.3333, 0.5121], ["Si", 0.0, 0.6667, 0.5121], ["Si", 0.0, 0.1667, 0.5121], ["C", 0.1667, 0.6667, 0.4976], ["C", 0.3333, 0.0, 0.4976], ["C", 0.1667, 0.1667, 0.4976], ["C", 0.3333, 0.5, 0.4976], ["C", 0.5, 0.8333, 0.4976], ["C", 0.5, 0.3333, 0.4976], ["C", 0.6667, 0.6667, 0.4976], ["C", 0.8333, 0.0, 0.4976], ["C", 0.6667, 0.1667, 0.4976], ["C", 0.8333, 0.5, 0.4976], ["C", 0.0, 0.8333, 0.4976], ["C", 0.0, 0.3333, 0.4976], ["Si", 0.1667, 0.6667, 0.4544], ["Si", 0.3333, 0.0, 0.4544], ["Si", 0.1667, 0.1667, 0.4544], ["Si", 0.3333, 0.5, 0.4544], ["Si", 0.5, 0.8333, 0.4544], ["Si", 0.5, 0.3333, 0.4544], ["Si", 0.6667, 0.6667, 0.4544], ["Si", 0.8333, 0.0, 0.4544], ["Si", 0.6667, 0.1667, 0.4544], ["Si", 0.8333, 0.5, 0.4544], ["Si", 0.0, 0.8333, 0.4544], ["Si", 0.0, 0.3333, 0.4544], ["C", 1.0, 0.5, 0.4402], ["C", 0.1667, 0.8333, 0.4402], ["C", 0.0, 0.0, 0.4402], ["C", 0.1667, 0.3333, 0.4402], ["C", 0.3333, 0.6667, 0.4402], ["C", 0.3333, 0.1667, 0.4402], ["C", 0.5, 0.5, 0.4402], ["C", 0.6667, 0.8333, 0.4402], ["C", 0.5, 1.0, 0.4402], ["C", 0.6667, 0.3333, 0.4402], ["C", 0.8333, 0.6667, 0.4402], ["C", 0.8333, 0.1667, 0.4402], ["Si", 1.0, 0.5, 0.3968], ["Si", 0.1667, 0.8333, 0.3968], ["Si", 0.0, 0.0, 0.3968], ["Si", 0.1667, 0.3333, 0.3968], ["Si", 0.3333, 0.6667, 0.3968], ["Si", 0.3333, 0.1667, 0.3968], ["Si", 0.5, 0.5, 0.3968], ["Si", 0.6667, 0.8333, 0.3968], ["Si", 0.5, 1.0, 0.3968], ["Si", 0.6667, 0.3333, 0.3968], ["Si", 0.8333, 0.6667, 0.3968], ["Si", 0.8333, 0.1667, 0.3968], ["C", 0.1667, 0.6667, 0.3824], ["C", 0.3333, 0.0, 0.3824], ["C", 0.1667, 0.1667, 0.3824], ["C", 0.3333, 0.5, 0.3824], ["C", 0.5, 0.8333, 0.3824], ["C", 0.5, 0.3333, 0.3824], ["C", 0.6667, 0.6667, 0.3824], ["C", 0.8333, 0.0, 0.3824], ["C", 0.6667, 0.1667, 0.3824], ["C", 0.8333, 0.5, 0.3824], ["C", 0.0, 0.8333, 0.3824], ["C", 0.0, 0.3333, 0.3824], ["H", 0.1667, 0.6667, 0.3579], ["H", 0.3333, 0.0, 0.3579], ["H", 0.1667, 0.1667, 0.3579], ["H", 0.3333, 0.5, 0.3579], ["H", 0.5, 0.8333, 0.3579], ["H", 0.5, 0.3333, 0.3579], ["H", 0.6667, 0.6667, 0.3579], ["H", 0.8333, 0.0, 0.3579], ["H", 0.6667, 0.1667, 0.3579], ["H", 0.8333, 0.5, 0.3579], ["H", 0.0, 0.8333, 0.3579], ["H", 0.0, 0.3333, 0.3579], ["Si", 0.9963, 0.5007, 0.0003], ["Si", 0.1607, 0.8349, 0.0002], ["Si", 0.0007, 0.0028, 0.0009], ["Si", 0.1681, 0.3392, 0.0005], ["Si", 0.3264, 0.6672, 0.9996], ["Si", 0.3336, 0.1731, 0.0], ["Si", 0.5017, 0.508, 0.9997], ["Si", 0.6649, 0.836, 0.0008], ["Si", 0.4926, 0.0056, 0.9987], ["Si", 0.6693, 0.3366, 0.9996], ["Si", 0.8312, 0.6739, 0.0006], ["Si", 0.8291, 0.1655, 0.0004], ["C", 0.1621, 0.6677, 0.0146], ["C", 0.3281, 0.0033, 0.0146], ["C", 0.1671, 0.1718, 0.0143], ["C", 0.3338, 0.5046, 0.0148], ["C", 0.4958, 0.8368, 0.0127], ["C", 0.5021, 0.3386, 0.0135], ["C", 0.665, 0.6707, 0.0155], ["C", 0.8325, 0.0026, 0.0148], ["C", 0.6643, 0.1682, 0.0143], ["C", 0.8321, 0.5045, 0.014], ["C", 0.9974, 0.836, 0.016], ["C", 0.9974, 0.3336, 0.0141], ["Si", 0.1658, 0.6668, 0.0576], ["Si", 0.3323, 0.0006, 0.0575], ["Si", 0.1669, 0.1674, 0.0576], ["Si", 0.3337, 0.5011, 0.0576], ["Si", 0.4989, 0.8339, 0.0569], ["Si", 0.5007, 0.3342, 0.0572], ["Si", 0.6664, 0.6673, 0.058], ["Si", 0.8332, 0.0004, 0.0578], ["Si", 0.666, 0.1667, 0.0575], ["Si", 0.8332, 0.5009, 0.0574], ["Si", 0.9996, 0.8336, 0.0581], ["Si", 0.9996, 0.3332, 0.0575], ["C", 0.1667, 0.5, 0.0719], ["C", 0.3333, 0.8333, 0.0719], ["C", 0.1667, 1.0, 0.0719], ["C", 0.3333, 0.3333, 0.0719], ["C", 0.5, 0.6667, 0.0719], ["C", 0.5, 0.1667, 0.0719], ["C", 0.6667, 0.5, 0.0719], ["C", 0.8333, 0.8333, 0.0719], ["C", 0.6667, 1.0, 0.0719], ["C", 0.8333, 0.3333, 0.0719], ["C", 0.0, 0.6667, 0.0719], ["C", 0.0, 0.1667, 0.0719], ["Si", 0.1667, 0.5, 0.1153], ["Si", 0.3333, 0.8333, 0.1153], ["Si", 0.1667, 1.0, 0.1153], ["Si", 0.3333, 0.3333, 0.1153], ["Si", 0.5, 0.6667, 0.1153], ["Si", 0.5, 0.1667, 0.1153], ["Si", 0.6667, 0.5, 0.1153], ["Si", 0.8333, 0.8333, 0.1153], ["Si", 0.6667, 1.0, 0.1153], ["Si", 0.8333, 0.3333, 0.1153], ["Si", 0.0, 0.6667, 0.1153], ["Si", 0.0, 0.1667, 0.1153], ["C", 0.1667, 0.6667, 0.1297], ["C", 0.3333, 0.0, 0.1297], ["C", 0.1667, 0.1667, 0.1297], ["C", 0.3333, 0.5, 0.1297], ["C", 0.5, 0.8333, 0.1297], ["C", 0.5, 0.3333, 0.1297], ["C", 0.6667, 0.6667, 0.1297], ["C", 0.8333, 0.0, 0.1297], ["C", 0.6667, 0.1667, 0.1297], ["C", 0.8333, 0.5, 0.1297], ["C", 0.0, 0.8333, 0.1297], ["C", 0.0, 0.3333, 0.1297], ["Si", 0.1667, 0.6667, 0.1729], ["Si", 0.3333, 0.0, 0.1729], ["Si", 0.1667, 0.1667, 0.1729], ["Si", 0.3333, 0.5, 0.1729], ["Si", 0.5, 0.8333, 0.1729], ["Si", 0.5, 0.3333, 0.1729], ["Si", 0.6667, 0.6667, 0.1729], ["Si", 0.8333, 0.0, 0.1729], ["Si", 0.6667, 0.1667, 0.1729], ["Si", 0.8333, 0.5, 0.1729], ["Si", 0.0, 0.8333, 0.1729], ["Si", 0.0, 0.3333, 0.1729], ["C", 1.0, 0.5, 0.1872], ["C", 0.1667, 0.8333, 0.1872], ["C", 0.0, 0.0, 0.1872], ["C", 0.1667, 0.3333, 0.1872], ["C", 0.3333, 0.6667, 0.1872], ["C", 0.3333, 0.1667, 0.1872], ["C", 0.5, 0.5, 0.1872], ["C", 0.6667, 0.8333, 0.1872], ["C", 0.5, 1.0, 0.1872], ["C", 0.6667, 0.3333, 0.1872], ["C", 0.8333, 0.6667, 0.1872], ["C", 0.8333, 0.1667, 0.1872], ["Si", 1.0, 0.5, 0.2306], ["Si", 0.1667, 0.8333, 0.2306], ["Si", 0.0, 0.0, 0.2306], ["Si", 0.1667, 0.3333, 0.2306], ["Si", 0.3333, 0.6667, 0.2306], ["Si", 0.3333, 0.1667, 0.2306], ["Si", 0.5, 0.5, 0.2306], ["Si", 0.6667, 0.8333, 0.2306], ["Si", 0.5, 1.0, 0.2306], ["Si", 0.6667, 0.3333, 0.2306], ["Si", 0.8333, 0.6667, 0.2306], ["Si", 0.8333, 0.1667, 0.2306], ["C", 0.1667, 0.6667, 0.245], ["C", 0.3333, 0.0, 0.245], ["C", 0.1667, 0.1667, 0.245], ["C", 0.3333, 0.5, 0.245], ["C", 0.5, 0.8333, 0.245], ["C", 0.5, 0.3333, 0.245], ["C", 0.6667, 0.6667, 0.245], ["C", 0.8333, 0.0, 0.245], ["C", 0.6667, 0.1667, 0.245], ["C", 0.8333, 0.5, 0.245], ["C", 0.0, 0.8333, 0.245], ["C", 0.0, 0.3333, 0.245], ["H", 0.1667, 0.6667, 0.2695], ["H", 0.3333, 0.0, 0.2695], ["H", 0.1667, 0.1667, 0.2695], ["H", 0.3333, 0.5, 0.2695], ["H", 0.5, 0.8333, 0.2695], ["H", 0.5, 0.3333, 0.2695], ["H", 0.6667, 0.6667, 0.2695], ["H", 0.8333, 0.0, 0.2695], ["H", 0.6667, 0.1667, 0.2695], ["H", 0.8333, 0.5, 0.2695], ["H", 0.0, 0.8333, 0.2695], ["H", 0.0, 0.3333, 0.2695], ["O", 0.6786, 0.1085, 0.7694], ["O", 0.179, 0.676, 0.716], ["O", 0.5817, 0.7234, 0.8304], ["Be", 0.7944, 0.4418, 0.7978], ["O", 0.871, 0.4345, 0.8296], ["O", 0.8299, 0.6971, 0.9633], ["O", 0.4038, 0.6126, 0.7195], ["O", 0.1692, 0.5391, 0.7617], ["Be", 0.3945, 0.086, 0.9451], ["O", 0.0473, 0.3925, 0.7028], ["Ta", 0.1848, 0.8625, 0.9004], ["O", 0.8519, 0.9852, 0.9178], ["Be", 0.59, 0.5472, 0.895], ["O", 0.8152, 0.1477, 0.9621], ["Be", 0.326, 0.9949, 0.6777], ["O", 0.9864, 0.478, 0.9626], ["Be", 0.9935, 0.8331, 0.9522], ["O", 0.3705, 0.8528, 0.8945], ["O", 0.2896, 0.1247, 0.8153], ["Ta", 0.0098, 0.486, 0.7312], ["O", 0.6923, 0.8264, 0.666], ["O", 0.4055, 0.7465, 0.7873], ["O", 0.1493, 0.8875, 0.8615], ["O", 0.014, 0.5582, 0.6628], ["O", 0.2011, 0.8369, 0.6639], ["O", 0.293, 0.6511, 0.9627], ["Be", 0.865, 0.5445, 0.6774], ["O", 0.2356, 0.0097, 0.7113], ["O", 0.4783, 0.3948, 0.9064], ["O", 0.3608, 0.4386, 0.837], ["O", 0.1196, 0.434, 0.8165], ["O", 0.5647, 0.2166, 0.8588], ["Ta", 0.3442, 0.7139, 0.7436], ["Be", 0.0413, 0.5263, 0.8218], ["Be", 0.0991, 0.3861, 0.7805], ["O", 0.2141, 0.9089, 0.7719], ["O", 0.6185, 0.4547, 0.7312], ["O", 0.1594, 0.1738, 0.9151], ["Be", 0.793, 0.0793, 0.784], ["O", 0.8358, 0.8646, 0.8666], ["Ta", 0.436, 0.3425, 0.7449], ["O", 0.5912, 0.8535, 0.7436], ["O", 0.844, 0.1918, 0.6679], ["O", 0.7843, 0.415, 0.8968], ["Be", 0.7839, 0.2575, 0.7541], ["Be", 0.7512, 0.4361, 0.7307], ["O", 0.9509, 0.289, 0.7601], ["Be", 0.3128, 0.9999, 0.7437], ["Ta", 0.4494, 0.8055, 0.8291], ["Ta", 0.564, 0.5532, 0.8158], ["O", 0.3169, 0.1412, 0.6627], ["O", 0.8018, 0.0402, 0.8167], ["Be", 0.7565, 0.2594, 0.6848], ["Be", 0.568, 0.9897, 0.7488], ["O", 0.4188, 0.4228, 0.7845], ["O", 0.48, 0.5243, 0.6661], ["Be", 0.6657, 0.6784, 0.9484], ["Ta", 0.1557, 0.5311, 0.9318], ["Be", 0.0014, 0.2477, 0.6862], ["Ta", 0.5124, 0.0352, 0.8823], ["O", 0.0015, 0.9909, 0.964], ["Ta", 0.9241, 0.9891, 0.8357], ["Ta", 0.713, 0.4037, 0.8572], ["Be", 0.7822, 0.841, 0.8997], ["Be", 0.0162, 0.029, 0.9252], ["O", 0.6602, 0.4385, 0.8114], ["O", 0.029, 0.8804, 0.9174], ["O", 0.3044, 0.3017, 0.7139], ["O", 0.4749, 0.0233, 0.9626], ["O", 0.0186, 0.1446, 0.7145], ["O", 0.4112, 0.9226, 0.7374], ["O", 0.0941, 0.6843, 0.8152], ["O", 0.6847, 0.6752, 0.7814], ["O", 0.2823, 0.4834, 0.912], ["Be", 0.177, 0.6824, 0.6779], ["O", 0.1177, 0.6577, 0.9094], ["O", 0.825, 0.6612, 0.6638], ["O", 0.678, 0.8384, 0.9633], ["O", 0.1845, 0.355, 0.9633], ["O", 0.8907, 0.557, 0.7133], ["O", 0.8033, 0.7792, 0.7162], ["O", 0.6393, 0.536, 0.8599], ["O", 0.308, 0.6485, 0.6654], ["O", 0.0905, 0.1735, 0.8435], ["O", 0.5162, 0.529, 0.9626], ["O", 0.0169, 0.9917, 0.6644], ["Ta", 0.743, 0.8205, 0.751], ["O", 0.6723, 0.6884, 0.9126], ["Be", 0.7749, 0.7605, 0.6811], ["Ta", 0.8055, 0.3022, 0.9315], ["O", 0.7246, 0.3665, 0.6658], ["O", 0.6614, 0.1308, 0.9114], ["O", 0.1401, 0.2481, 0.7759], ["O", 0.1405, 0.2811, 0.6644], ["O", 0.8284, 0.4307, 0.765], ["Be", 0.2555, 0.5047, 0.8369], ["Be", 0.4011, 0.5889, 0.6837], ["Be", 0.7825, 0.99, 0.9471], ["O", 0.999, 0.902, 0.8107], ["O", 0.3732, 0.9341, 0.8295], ["O", 0.4813, 0.0221, 0.667], ["O", 0.9871, 0.3521, 0.916], ["O", 0.8732, 0.0125, 0.7631], ["O", 0.309, 0.6529, 0.8502], ["Be", 0.0027, 0.1719, 0.7494], ["O", 0.7614, 0.2872, 0.7197], ["O", 0.5939, 0.9531, 0.8576], ["Ta", 0.1651, 0.1235, 0.6927], ["O", 0.1364, 0.8303, 0.9636], ["Ta", 0.2379, 0.2587, 0.8129], ["Ta", 0.1791, 0.8849, 0.8126], ["Ta", 0.314, 0.3341, 0.9302], ["O", 0.6937, 0.3343, 0.9621], ["O", 0.3456, 0.1898, 0.9619], ["O", 0.3536, 0.0586, 0.9105], ["O", 0.4192, 0.1704, 0.7536]]}, "structure_after_r2scan": {"lattice_angstrom": [[9.228, 5.328, 0.0], [-9.228, 5.328, 0.0], [0.0, 0.0, 43.681]], "sites_fractional": [["Si", 0.0034, 0.508, 0.6261], ["Si", 0.1718, 0.8315, 0.626], ["Si", 0.002, 0.9951, 0.6263], ["Si", 0.1625, 0.3224, 0.6275], ["Si", 0.3303, 0.6611, 0.6271], ["Si", 0.3331, 0.1629, 0.6253], ["Si", 0.4964, 0.5019, 0.6291], ["Si", 0.6704, 0.8307, 0.6293], ["Si", 0.498, 0.0017, 0.6298], ["Si", 0.675, 0.3365, 0.6282], ["Si", 0.8301, 0.6639, 0.6257], ["Si", 0.8344, 0.1673, 0.6286], ["C", 0.1703, 0.6669, 0.6113], ["C", 0.335, 0.999, 0.6116], ["C", 0.1669, 0.1625, 0.6115], ["C", 0.3285, 0.4938, 0.6132], ["C", 0.5012, 0.8327, 0.6158], ["C", 0.5032, 0.3348, 0.6155], ["C", 0.6645, 0.6646, 0.6125], ["C", 0.8355, 0.0008, 0.6142], ["C", 0.6674, 0.1655, 0.6144], ["C", 0.8343, 0.5006, 0.6117], ["C", 0.001, 0.8289, 0.6129], ["C", 0.0004, 0.3348, 0.6144], ["Si", 0.1675, 0.6667, 0.569], ["Si", 0.3337, 0.9995, 0.5693], ["Si", 0.1666, 0.1659, 0.5691], ["Si", 0.3321, 0.4986, 0.57], ["Si", 0.5003, 0.8335, 0.571], ["Si", 0.5012, 0.3342, 0.5706], ["Si", 0.6657, 0.6661, 0.5698], ["Si", 0.8334, 0.0002, 0.5704], ["Si", 0.6665, 0.1661, 0.5705], ["Si", 0.8332, 0.5, 0.5692], ["Si", 0.0003, 0.8325, 0.5696], ["Si", 0.0002, 0.3338, 0.5703], ["C", 0.1667, 0.5, 0.5554], ["C", 0.3333, 0.8333, 0.5554], ["C", 0.1667, 1.0, 0.5554], ["C", 0.3333, 0.3333, 0.5554], ["C", 0.5, 0.6667, 0.5554], ["C", 0.5, 0.1667, 0.5554], ["C", 0.6667, 0.5, 0.5554], ["C", 0.8333, 0.8333, 0.5554], ["C", 0.6667, 1.0, 0.5554], ["C", 0.8333, 0.3333, 0.5554], ["C", 0.0, 0.6667, 0.5554], ["C", 0.0, 0.1667, 0.5554], ["Si", 0.1667, 0.5, 0.5121], ["Si", 0.3333, 0.8333, 0.5121], ["Si", 0.1667, 1.0, 0.5121], ["Si", 0.3333, 0.3333, 0.5121], ["Si", 0.5, 0.6667, 0.5121], ["Si", 0.5, 0.1667, 0.5121], ["Si", 0.6667, 0.5, 0.5121], ["Si", 0.8333, 0.8333, 0.5121], ["Si", 0.6667, 1.0, 0.5121], ["Si", 0.8333, 0.3333, 0.5121], ["Si", 0.0, 0.6667, 0.5121], ["Si", 0.0, 0.1667, 0.5121], ["C", 0.1667, 0.6667, 0.4976], ["C", 0.3333, 0.0, 0.4976], ["C", 0.1667, 0.1667, 0.4976], ["C", 0.3333, 0.5, 0.4976], ["C", 0.5, 0.8333, 0.4976], ["C", 0.5, 0.3333, 0.4976], ["C", 0.6667, 0.6667, 0.4976], ["C", 0.8333, 0.0, 0.4976], ["C", 0.6667, 0.1667, 0.4976], ["C", 0.8333, 0.5, 0.4976], ["C", 0.0, 0.8333, 0.4976], ["C", 0.0, 0.3333, 0.4976], ["Si", 0.1667, 0.6667, 0.4544], ["Si", 0.3333, 0.0, 0.4544], ["Si", 0.1667, 0.1667, 0.4544], ["Si", 0.3333, 0.5, 0.4544], ["Si", 0.5, 0.8333, 0.4544], ["Si", 0.5, 0.3333, 0.4544], ["Si", 0.6667, 0.6667, 0.4544], ["Si", 0.8333, 0.0, 0.4544], ["Si", 0.6667, 0.1667, 0.4544], ["Si", 0.8333, 0.5, 0.4544], ["Si", 0.0, 0.8333, 0.4544], ["Si", 0.0, 0.3333, 0.4544], ["C", 1.0, 0.5, 0.4402], ["C", 0.1667, 0.8333, 0.4402], ["C", 0.0, 0.0, 0.4402], ["C", 0.1667, 0.3333, 0.4402], ["C", 0.3333, 0.6667, 0.4402], ["C", 0.3333, 0.1667, 0.4402], ["C", 0.5, 0.5, 0.4402], ["C", 0.6667, 0.8333, 0.4402], ["C", 0.5, 1.0, 0.4402], ["C", 0.6667, 0.3333, 0.4402], ["C", 0.8333, 0.6667, 0.4402], ["C", 0.8333, 0.1667, 0.4402], ["Si", 1.0, 0.5, 0.3968], ["Si", 0.1667, 0.8333, 0.3968], ["Si", 0.0, 0.0, 0.3968], ["Si", 0.1667, 0.3333, 0.3968], ["Si", 0.3333, 0.6667, 0.3968], ["Si", 0.3333, 0.1667, 0.3968], ["Si", 0.5, 0.5, 0.3968], ["Si", 0.6667, 0.8333, 0.3968], ["Si", 0.5, 1.0, 0.3968], ["Si", 0.6667, 0.3333, 0.3968], ["Si", 0.8333, 0.6667, 0.3968], ["Si", 0.8333, 0.1667, 0.3968], ["C", 0.1667, 0.6667, 0.3824], ["C", 0.3333, 0.0, 0.3824], ["C", 0.1667, 0.1667, 0.3824], ["C", 0.3333, 0.5, 0.3824], ["C", 0.5, 0.8333, 0.3824], ["C", 0.5, 0.3333, 0.3824], ["C", 0.6667, 0.6667, 0.3824], ["C", 0.8333, 0.0, 0.3824], ["C", 0.6667, 0.1667, 0.3824], ["C", 0.8333, 0.5, 0.3824], ["C", 0.0, 0.8333, 0.3824], ["C", 0.0, 0.3333, 0.3824], ["H", 0.1667, 0.6667, 0.3579], ["H", 0.3333, 0.0, 0.3579], ["H", 0.1667, 0.1667, 0.3579], ["H", 0.3333, 0.5, 0.3579], ["H", 0.5, 0.8333, 0.3579], ["H", 0.5, 0.3333, 0.3579], ["H", 0.6667, 0.6667, 0.3579], ["H", 0.8333, 0.0, 0.3579], ["H", 0.6667, 0.1667, 0.3579], ["H", 0.8333, 0.5, 0.3579], ["H", 0.0, 0.8333, 0.3579], ["H", 0.0, 0.3333, 0.3579], ["Si", 0.9967, 0.4975, 0.0004], ["Si", 0.1627, 0.8331, 0.9997], ["Si", 0.0017, 0.0004, 0.0004], ["Si", 0.1691, 0.3373, 0.0004], ["Si", 0.3281, 0.6655, 0.9997], ["Si", 0.3343, 0.1706, 0.0004], ["Si", 0.5026, 0.5052, 0.9996], ["Si", 0.6656, 0.8334, 0.0005], ["Si", 0.4943, 0.0035, 0.9987], ["Si", 0.6703, 0.3342, 0.9995], ["Si", 0.8325, 0.6713, 0.0004], ["Si", 0.8308, 0.1626, 0.0009], ["C", 0.1631, 0.666, 0.0141], ["C", 0.3293, 0.0011, 0.0144], ["C", 0.1674, 0.1696, 0.014], ["C", 0.3347, 0.5027, 0.0146], ["C", 0.4972, 0.8351, 0.0125], ["C", 0.5028, 0.3363, 0.0133], ["C", 0.666, 0.6685, 0.0152], ["C", 0.8336, 0.9995, 0.0147], ["C", 0.6655, 0.1661, 0.0142], ["C", 0.833, 0.5026, 0.0138], ["C", 0.9992, 0.8343, 0.0154], ["C", 0.9987, 0.3317, 0.0141], ["Si", 0.1657, 0.6665, 0.0575], ["Si", 0.3323, 0.0, 0.0575], ["Si", 0.1668, 0.167, 0.0575], ["Si", 0.3339, 0.5007, 0.0576], ["Si", 0.4992, 0.8336, 0.0569], ["Si", 0.5009, 0.3339, 0.0572], ["Si", 0.6664, 0.6669, 0.0579], ["Si", 0.8334, 0.9997, 0.0578], ["Si", 0.6661, 0.1663, 0.0574], ["Si", 0.8333, 0.5007, 0.0574], ["Si", 0.9999, 0.8333, 0.0579], ["Si", 0.9998, 0.3328, 0.0576], ["C", 0.1667, 0.5, 0.0719], ["C", 0.3333, 0.8333, 0.0719], ["C", 0.1667, 1.0, 0.0719], ["C", 0.3333, 0.3333, 0.0719], ["C", 0.5, 0.6667, 0.0719], ["C", 0.5, 0.1667, 0.0719], ["C", 0.6667, 0.5, 0.0719], ["C", 0.8333, 0.8333, 0.0719], ["C", 0.6667, 1.0, 0.0719], ["C", 0.8333, 0.3333, 0.0719], ["C", 0.0, 0.6667, 0.0719], ["C", 0.0, 0.1667, 0.0719], ["Si", 0.1667, 0.5, 0.1153], ["Si", 0.3333, 0.8333, 0.1153], ["Si", 0.1667, 1.0, 0.1153], ["Si", 0.3333, 0.3333, 0.1153], ["Si", 0.5, 0.6667, 0.1153], ["Si", 0.5, 0.1667, 0.1153], ["Si", 0.6667, 0.5, 0.1153], ["Si", 0.8333, 0.8333, 0.1153], ["Si", 0.6667, 1.0, 0.1153], ["Si", 0.8333, 0.3333, 0.1153], ["Si", 0.0, 0.6667, 0.1153], ["Si", 0.0, 0.1667, 0.1153], ["C", 0.1667, 0.6667, 0.1297], ["C", 0.3333, 0.0, 0.1297], ["C", 0.1667, 0.1667, 0.1297], ["C", 0.3333, 0.5, 0.1297], ["C", 0.5, 0.8333, 0.1297], ["C", 0.5, 0.3333, 0.1297], ["C", 0.6667, 0.6667, 0.1297], ["C", 0.8333, 0.0, 0.1297], ["C", 0.6667, 0.1667, 0.1297], ["C", 0.8333, 0.5, 0.1297], ["C", 0.0, 0.8333, 0.1297], ["C", 0.0, 0.3333, 0.1297], ["Si", 0.1667, 0.6667, 0.1729], ["Si", 0.3333, 0.0, 0.1729], ["Si", 0.1667, 0.1667, 0.1729], ["Si", 0.3333, 0.5, 0.1729], ["Si", 0.5, 0.8333, 0.1729], ["Si", 0.5, 0.3333, 0.1729], ["Si", 0.6667, 0.6667, 0.1729], ["Si", 0.8333, 0.0, 0.1729], ["Si", 0.6667, 0.1667, 0.1729], ["Si", 0.8333, 0.5, 0.1729], ["Si", 0.0, 0.8333, 0.1729], ["Si", 0.0, 0.3333, 0.1729], ["C", 1.0, 0.5, 0.1872], ["C", 0.1667, 0.8333, 0.1872], ["C", 0.0, 0.0, 0.1872], ["C", 0.1667, 0.3333, 0.1872], ["C", 0.3333, 0.6667, 0.1872], ["C", 0.3333, 0.1667, 0.1872], ["C", 0.5, 0.5, 0.1872], ["C", 0.6667, 0.8333, 0.1872], ["C", 0.5, 1.0, 0.1872], ["C", 0.6667, 0.3333, 0.1872], ["C", 0.8333, 0.6667, 0.1872], ["C", 0.8333, 0.1667, 0.1872], ["Si", 1.0, 0.5, 0.2306], ["Si", 0.1667, 0.8333, 0.2306], ["Si", 0.0, 0.0, 0.2306], ["Si", 0.1667, 0.3333, 0.2306], ["Si", 0.3333, 0.6667, 0.2306], ["Si", 0.3333, 0.1667, 0.2306], ["Si", 0.5, 0.5, 0.2306], ["Si", 0.6667, 0.8333, 0.2306], ["Si", 0.5, 1.0, 0.2306], ["Si", 0.6667, 0.3333, 0.2306], ["Si", 0.8333, 0.6667, 0.2306], ["Si", 0.8333, 0.1667, 0.2306], ["C", 0.1667, 0.6667, 0.245], ["C", 0.3333, 0.0, 0.245], ["C", 0.1667, 0.1667, 0.245], ["C", 0.3333, 0.5, 0.245], ["C", 0.5, 0.8333, 0.245], ["C", 0.5, 0.3333, 0.245], ["C", 0.6667, 0.6667, 0.245], ["C", 0.8333, 0.0, 0.245], ["C", 0.6667, 0.1667, 0.245], ["C", 0.8333, 0.5, 0.245], ["C", 0.0, 0.8333, 0.245], ["C", 0.0, 0.3333, 0.245], ["H", 0.1667, 0.6667, 0.2695], ["H", 0.3333, 0.0, 0.2695], ["H", 0.1667, 0.1667, 0.2695], ["H", 0.3333, 0.5, 0.2695], ["H", 0.5, 0.8333, 0.2695], ["H", 0.5, 0.3333, 0.2695], ["H", 0.6667, 0.6667, 0.2695], ["H", 0.8333, 0.0, 0.2695], ["H", 0.6667, 0.1667, 0.2695], ["H", 0.8333, 0.5, 0.2695], ["H", 0.0, 0.8333, 0.2695], ["H", 0.0, 0.3333, 0.2695], ["O", 0.6695, 0.0935, 0.7668], ["O", 0.1709, 0.6611, 0.7158], ["O", 0.5697, 0.6852, 0.8345], ["Be", 0.7848, 0.415, 0.7982], ["O", 0.8601, 0.3989, 0.8291], ["O", 0.8328, 0.6934, 0.9629], ["O", 0.3979, 0.5977, 0.7184], ["O", 0.163, 0.5237, 0.7612], ["Be", 0.3877, 0.0754, 0.9461], ["O", 0.0411, 0.3812, 0.7017], ["Ta", 0.1845, 0.8441, 0.9019], ["O", 0.8535, 0.9764, 0.9171], ["Be", 0.5938, 0.5331, 0.8954], ["O", 0.8224, 0.1436, 0.9625], ["Be", 0.3247, 0.9882, 0.6771], ["O", 0.9868, 0.4708, 0.9624], ["Be", 0.9952, 0.83, 0.9519], ["O", 0.3745, 0.8359, 0.9022], ["O", 0.2447, 0.0897, 0.8155], ["Ta", 0.0022, 0.4716, 0.7306], ["O", 0.6904, 0.8204, 0.6657], ["O", 0.4134, 0.7146, 0.7851], ["O", 0.166, 0.8621, 0.8615], ["O", 0.0108, 0.554, 0.6626], ["O", 0.2019, 0.8308, 0.6634], ["O", 0.2974, 0.6483, 0.9626], ["Be", 0.8599, 0.5355, 0.6773], ["O", 0.2279, 0.9943, 0.7106], ["O", 0.4793, 0.382, 0.9071], ["O", 0.3419, 0.4072, 0.8381], ["O", 0.1179, 0.4125, 0.8158], ["O", 0.5568, 0.1883, 0.8616], ["Ta", 0.3383, 0.6947, 0.7435], ["Be", 0.0292, 0.495, 0.8218], ["Be", 0.0961, 0.371, 0.7787], ["O", 0.1837, 0.8745, 0.7698], ["O", 0.6041, 0.4242, 0.7322], ["O", 0.1622, 0.1677, 0.9141], ["Be", 0.7539, 0.0312, 0.7818], ["O", 0.8293, 0.8484, 0.8666], ["Ta", 0.4228, 0.3144, 0.7467], ["O", 0.5939, 0.8449, 0.7413], ["O", 0.8396, 0.1821, 0.6672], ["O", 0.785, 0.3982, 0.8971], ["Be", 0.7807, 0.2425, 0.7532], ["Be", 0.7431, 0.4174, 0.7308], ["O", 0.9474, 0.2768, 0.7584], ["Be", 0.2946, 0.9726, 0.7434], ["Ta", 0.4635, 0.7991, 0.8261], ["Ta", 0.5499, 0.5202, 0.8169], ["O", 0.313, 0.1346, 0.6627], ["O", 0.7047, 0.9309, 0.8095], ["Be", 0.7493, 0.2469, 0.6838], ["Be", 0.5591, 0.9736, 0.7461], ["O", 0.4042, 0.3911, 0.7863], ["O", 0.4792, 0.5183, 0.6655], ["Be", 0.6671, 0.6707, 0.9485], ["Ta", 0.1626, 0.5219, 0.9325], ["Be", 0.9957, 0.2356, 0.6855], ["Ta", 0.5147, 0.0192, 0.8897], ["O", 0.0029, 0.9867, 0.9632], ["Ta", 0.8684, 0.9282, 0.8298], ["Ta", 0.7054, 0.3742, 0.8579], ["Be", 0.7857, 0.829, 0.9005], ["Be", 0.0181, 0.0228, 0.9243], ["O", 0.6499, 0.4091, 0.8122], ["O", 0.0295, 0.8722, 0.9162], ["O", 0.298, 0.2863, 0.7149], ["O", 0.4755, 0.0187, 0.9624], ["O", 0.0094, 0.13, 0.7139], ["O", 0.3993, 0.9015, 0.7373], ["O", 0.0762, 0.6513, 0.8143], ["O", 0.6623, 0.6459, 0.7816], ["O", 0.288, 0.4773, 0.9115], ["Be", 0.1727, 0.6744, 0.6778], ["O", 0.1124, 0.6402, 0.9094], ["O", 0.8196, 0.6528, 0.6638], ["O", 0.6799, 0.8335, 0.9628], ["O", 0.1851, 0.3522, 0.9628], ["O", 0.8808, 0.5423, 0.7133], ["O", 0.7883, 0.758, 0.7169], ["O", 0.6356, 0.5092, 0.8608], ["O", 0.3045, 0.6408, 0.6651], ["O", 0.0186, 0.1223, 0.8338], ["O", 0.5168, 0.5226, 0.9622], ["O", 0.0144, 0.9849, 0.6638], ["Ta", 0.7329, 0.7991, 0.7522], ["O", 0.6751, 0.6763, 0.9125], ["Be", 0.7626, 0.7454, 0.6812], ["Ta", 0.8156, 0.2997, 0.9332], ["O", 0.7224, 0.3586, 0.6653], ["O", 0.6781, 0.1191, 0.9141], ["O", 0.1363, 0.2355, 0.7736], ["O", 0.137, 0.2724, 0.6642], ["O", 0.8202, 0.4123, 0.7649], ["Be", 0.2566, 0.4943, 0.8364], ["Be", 0.3963, 0.5789, 0.6826], ["Be", 0.7879, 0.9848, 0.9471], ["O", 0.965, 0.8468, 0.8112], ["O", 0.3635, 0.9015, 0.8183], ["O", 0.4819, 0.0202, 0.6666], ["O", 0.994, 0.3437, 0.9164], ["O", 0.8688, 0.997, 0.7646], ["O", 0.3147, 0.6478, 0.8467], ["Be", 0.9931, 0.1553, 0.749], ["O", 0.7578, 0.2742, 0.7189], ["O", 0.574, 0.9404, 0.8589], ["Ta", 0.1596, 0.1115, 0.6926], ["O", 0.142, 0.8312, 0.9625], ["Ta", 0.2042, 0.2326, 0.8137], ["Ta", 0.1634, 0.8518, 0.8111], ["Ta", 0.3159, 0.3256, 0.9306], ["O", 0.6956, 0.3303, 0.962], ["O", 0.3432, 0.1829, 0.9619], ["O", 0.3533, 0.048, 0.9108], ["O", 0.3993, 0.1394, 0.7549]]}, "definitions": "The barrier for holes is the channel's valence edge less the insulator's, and that for electrons is the insulator's conduction edge less the channel's. By our own rule, the glass's valence edge passes over one filled level for every 20 anions, which in oxides usually puts it 0.2 to 0.7 eV under the highest, and with nitrogen can put it further. Its conduction edge passes over up to as many empty levels that are spread over fewer than ten atoms.", "run_times": ["r²SCAN and HSE06 on the channel's crystal (8 atoms): 8 s on 16 vCPUs (Intel Xeon).", "melt, quench and vibrations of the glass with PET-MAD, 6 runs (117 atoms): 2,863 to 4,003 s each on 4 vCPUs (AMD EPYC).", "r²SCAN relaxation of the glass in the DFT code, 6 runs (117 atoms): 340 to 501 s each on 16 vCPUs (AMD EPYC, Intel Xeon).", "levels of the glass in the DFT code, once with HSE06 and twice with dielectric-dependent PBE0, 6 runs (117 atoms): 192 to 860 s each on 16 vCPUs (AMD EPYC, Intel Xeon).", "melt and quench of the insulator on the channel with PET-MAD, 10 runs (284 atoms): 579 to 1,883 s each on 16 vCPUs (AMD EPYC, Intel Xeon).", "r²SCAN relaxation of the stack in the DFT code, 10 runs (380 atoms): 166 to 688 s each on 16 vCPUs (Intel Xeon)."]}